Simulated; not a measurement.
{"series": "Permittivity and gap: anatase TiO₂ with n times 2 Ga for Ti and 1 O vacancy, in the lowest arrangement found, stress-free", "what_changes": "the share", "about": "These values are gathered from the members' own records, and the series may have further members that aren't given here. A pair of members is compared in the methods that have both. The methods disagree on it if two put it in opposite orders, each by more than any stated margin, and it's otherwise too close to tell if one is within that margin. Signs are counted likewise. A percentage is null where the mean size is within the margin. Agreement between methods doesn't show that they're right.", "quantities": [{"quantity": "1000 over the mean static permittivity", "methods_and_checks": [{"for": ["n = 0"], "about": "DFT in VASP at 0 K, in small ordered cells, from structures that the learned potential PET-MAD proposed. Each functional has its own relaxations. A ferroelectric cell's permittivity is that of one frozen domain. So a dopant or strain that makes it more polar can lower it here, and yet raise it at room temperature, by bringing the Curie point nearer. No such permittivity has a check against measurements. Of the checks against measurements that bear on such cells, r²SCAN+rVV10 passed 1 and missed 2, as the members' records say."}, {"for": ["n = 1 in 24 formula units, Ti₂₂Ga₂O₄₇", "n = 1 in 16 formula units, Ti₁₄Ga₂O₃₁", "n = 1 in 12 formula units, Ti₁₀Ga₂O₂₃", "n = 1 in 8 formula units, Ti₆Ga₂O₁₅", "n = 2 in 8 formula units, Ti₄Ga₄O₁₄"], "about": "DFT in VASP at 0 K, in small ordered cells, from structures that the learned potential PET-MAD proposed. Each functional has its own relaxations. A ferroelectric cell's permittivity is that of one frozen domain. So a dopant or strain that makes it more polar can lower it here, and yet raise it at room temperature, by bringing the Curie point nearer. No such permittivity has a check against measurements. Of the checks against measurements that bear on such cells, r²SCAN+rVV10 passed 1 and missed 3, as the members' records say. It missed the check of changes with doping and alloying. A doped cell is one arrangement in one shape of cell, either of which can decide the sign of a change."}], "members": [{"member": "n = 0", "r²SCAN+rVV10": 21.0, "PBEsol": 19.3, "LDA": 22.4}, {"member": "n = 1 in 24 formula units, Ti₂₂Ga₂O₄₇", "note": "Its own record lists a doubt.", "r²SCAN+rVV10": 24.9, "PBEsol": 22.6, "LDA": 26.6}, {"member": "n = 1 in 16 formula units, Ti₁₄Ga₂O₃₁", "note": "Its own record lists a doubt.", "r²SCAN+rVV10": 26.6, "PBEsol": 24.8, "LDA": 29.1}, {"member": "n = 1 in 12 formula units, Ti₁₀Ga₂O₂₃", "r²SCAN+rVV10": 31.7, "PBEsol": 29.1, "LDA": 34.1}, {"member": "n = 1 in 8 formula units, Ti₆Ga₂O₁₅", "note": "Its own record lists a doubt.", "r²SCAN+rVV10": 47.6, "PBEsol": 37.7, "LDA": 47.8}, {"member": "n = 2 in 8 formula units, Ti₄Ga₄O₁₄", "note": "As the cell repeats, its added Ga atoms form endless rows of sites under 4 Å apart. Its own record lists a doubt.", "r²SCAN+rVV10": 54.3, "PBEsol": 52.5, "LDA": 55.9}], "agreement": {"margin": 0.6, "all methods": {"on_each_member's_sign": {"agree": 6, "disagree": 0}, "on_each_pair's_order": {"agree": 15, "disagree": 0}}, "PBEsol against r²SCAN+rVV10": {"on_each_member's_sign": {"agree": 6, "disagree": 0}, "on_each_pair's_order": {"agree": 15, "disagree": 0}, "mean_difference": -3.35, "mean_absolute_difference_as_percent_of_the_mean_size": 9.8, "mean_absolute_difference_in_changes_between_members_as_percent_of_their_mean_size": 18.3}, "LDA against r²SCAN+rVV10": {"on_each_member's_sign": {"agree": 6, "disagree": 0}, "on_each_pair's_order": {"agree": 15, "disagree": 0}, "mean_difference": 1.63, "mean_absolute_difference_as_percent_of_the_mean_size": 4.8, "mean_absolute_difference_in_changes_between_members_as_percent_of_their_mean_size": 6.1}}}, {"quantity": "the permittivity between fields of ±1 MV/cm along the most polarisable axis", "methods_and_checks": [{"for": ["n = 0"], "about": "DFT in VASP at 0 K, in small ordered cells, from structures that the learned potential PET-MAD proposed. Each functional has its own relaxations. Of the checks against measurements that bear on such cells, r²SCAN+rVV10 passed none and missed 1, as the members' records say."}, {"for": ["n = 1 in 24 formula units, Ti₂₂Ga₂O₄₇", "n = 1 in 16 formula units, Ti₁₄Ga₂O₃₁", "n = 1 in 12 formula units, Ti₁₀Ga₂O₂₃", "n = 1 in 8 formula units, Ti₆Ga₂O₁₅", "n = 2 in 8 formula units, Ti₄Ga₄O₁₄"], "about": "DFT in VASP at 0 K, in small ordered cells, from structures that the learned potential PET-MAD proposed. Each functional has its own relaxations. Of the checks against measurements that bear on such cells, r²SCAN+rVV10 passed none and missed 1, as the members' records say. A doped cell is one arrangement in one shape of cell, either of which can decide the sign of a change."}], "members": [{"member": "n = 0", "r²SCAN+rVV10": 57.3, "PBEsol": 62.6, "LDA": 53.1}, {"member": "n = 1 in 24 formula units, Ti₂₂Ga₂O₄₇", "note": "Its own record lists a doubt.", "r²SCAN+rVV10": 51.7, "PBEsol": 58.1, "LDA": 47.3}, {"member": "n = 1 in 16 formula units, Ti₁₄Ga₂O₃₁", "note": "Its own record lists a doubt.", "r²SCAN+rVV10": 51.3, "PBEsol": 55.3, "LDA": 44.9}, {"member": "n = 1 in 12 formula units, Ti₁₀Ga₂O₂₃", "r²SCAN+rVV10": 38.9, "PBEsol": 44.3, "LDA": 35.5}, {"member": "n = 1 in 8 formula units, Ti₆Ga₂O₁₅", "note": "Its own record lists a doubt.", "r²SCAN+rVV10": 24.3, "PBEsol": 36.5, "LDA": 24.7}, {"member": "n = 2 in 8 formula units, Ti₄Ga₄O₁₄", "note": "As the cell repeats, its added Ga atoms form endless rows of sites under 4 Å apart. Its own record lists a doubt.", "r²SCAN+rVV10": 22.8, "PBEsol": 23.3, "LDA": 21.8}], "agreement": {"margin": 1.6, "all methods": {"on_each_member's_sign": {"agree": 6, "disagree": 0}, "on_each_pair's_order": {"agree": 13, "disagree": 0, "too_close_to_tell": 2}}, "PBEsol against r²SCAN+rVV10": {"on_each_member's_sign": {"agree": 6, "disagree": 0}, "on_each_pair's_order": {"agree": 13, "disagree": 0, "too_close_to_tell": 2}, "mean_difference": 5.63, "mean_absolute_difference_as_percent_of_the_mean_size": 13.7, "mean_absolute_difference_in_changes_between_members_as_percent_of_their_mean_size": 24.6}, "LDA against r²SCAN+rVV10": {"on_each_member's_sign": {"agree": 6, "disagree": 0}, "on_each_pair's_order": {"agree": 13, "disagree": 0, "too_close_to_tell": 2}, "mean_difference": -3.17, "mean_absolute_difference_as_percent_of_the_mean_size": 8.0, "mean_absolute_difference_in_changes_between_members_as_percent_of_their_mean_size": 16.8}}}, {"quantity": "the gap, in eV", "methods_and_checks": [{"for": ["n = 0"], "about": "DFT in VASP at 0 K, in small ordered cells, from structures that the learned potential PET-MAD proposed. Each functional has its own relaxations, but for the hybrids and any G₀W₀, which are on the r²SCAN+rVV10 structures. Of the checks against measurements that bear on such cells, HSE06 passed 1 and missed none, as the members' records say."}, {"for": ["n = 1 in 24 formula units, Ti₂₂Ga₂O₄₇", "n = 1 in 16 formula units, Ti₁₄Ga₂O₃₁", "n = 1 in 12 formula units, Ti₁₀Ga₂O₂₃", "n = 1 in 8 formula units, Ti₆Ga₂O₁₅", "n = 2 in 8 formula units, Ti₄Ga₄O₁₄"], "about": "DFT in VASP at 0 K, in small ordered cells, from structures that the learned potential PET-MAD proposed. Each functional has its own relaxations, but for the hybrids and any G₀W₀, which are on the r²SCAN+rVV10 structures. Of the checks against measurements that bear on such cells, HSE06 passed 1 and missed none, as the members' records say. A doped cell is one arrangement in one shape of cell, either of which can decide the sign of a change."}], "members": [{"member": "n = 0", "r²SCAN+rVV10": 2.55, "PBEsol": 2.14, "LDA": 2.11, "HSE06": 3.69, "dielectric-dependent hybrid": 3.5, "G₀W₀": 3.91}, {"member": "n = 1 in 24 formula units, Ti₂₂Ga₂O₄₇", "note": "Its own record lists a doubt.", "r²SCAN+rVV10": 2.71, "PBEsol": 2.3, "LDA": 2.28, "HSE06": 3.87, "dielectric-dependent hybrid": 3.76}, {"member": "n = 1 in 16 formula units, Ti₁₄Ga₂O₃₁", "note": "Its own record lists a doubt.", "r²SCAN+rVV10": 2.75, "PBEsol": 2.34, "LDA": 2.33, "HSE06": 3.92, "dielectric-dependent hybrid": 3.87}, {"member": "n = 1 in 12 formula units, Ti₁₀Ga₂O₂₃", "r²SCAN+rVV10": 3.04, "PBEsol": 2.61, "LDA": 2.65, "HSE06": 4.22, "dielectric-dependent hybrid": 4.23}, {"member": "n = 1 in 8 formula units, Ti₆Ga₂O₁₅", "note": "Its own record lists a doubt.", "r²SCAN+rVV10": 3.03, "PBEsol": 2.52, "LDA": 2.58, "HSE06": 4.24, "dielectric-dependent hybrid": 4.37}, {"member": "n = 2 in 8 formula units, Ti₄Ga₄O₁₄", "note": "As the cell repeats, its added Ga atoms form endless rows of sites under 4 Å apart. Its own record lists a doubt.", "r²SCAN+rVV10": 3.32, "PBEsol": 2.89, "LDA": 2.9, "HSE06": 4.59, "dielectric-dependent hybrid": 4.87}], "agreement": {"margin": 0.02, "all methods": {"on_each_member's_sign": {"agree": 6, "disagree": 0}, "on_each_pair's_order": {"agree": 14, "disagree": 1}}, "PBEsol against r²SCAN+rVV10": {"on_each_member's_sign": {"agree": 6, "disagree": 0}, "on_each_pair's_order": {"agree": 14, "disagree": 0, "too_close_to_tell": 1}, "mean_difference": -0.433, "mean_absolute_difference_as_percent_of_the_mean_size": 14.9, "mean_absolute_difference_in_changes_between_members_as_percent_of_their_mean_size": 11.3}, "LDA against r²SCAN+rVV10": {"on_each_member's_sign": {"agree": 6, "disagree": 0}, "on_each_pair's_order": {"agree": 14, "disagree": 0, "too_close_to_tell": 1}, "mean_difference": -0.425, "mean_absolute_difference_as_percent_of_the_mean_size": 14.7, "mean_absolute_difference_in_changes_between_members_as_percent_of_their_mean_size": 7.2}, "HSE06 against r²SCAN+rVV10": {"on_each_member's_sign": {"agree": 6, "disagree": 0}, "on_each_pair's_order": {"agree": 14, "disagree": 0, "too_close_to_tell": 1}, "mean_difference": 1.19, "mean_absolute_difference_as_percent_of_the_mean_size": 41.0, "mean_absolute_difference_in_changes_between_members_as_percent_of_their_mean_size": 15.8}, "dielectric-dependent hybrid against r²SCAN+rVV10": {"on_each_member's_sign": {"agree": 6, "disagree": 0}, "on_each_pair's_order": {"agree": 14, "disagree": 0, "too_close_to_tell": 1}, "mean_difference": 1.2, "mean_absolute_difference_as_percent_of_the_mean_size": 41.4, "mean_absolute_difference_in_changes_between_members_as_percent_of_their_mean_size": 77.0}}}]}